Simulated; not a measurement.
{"formula": "FeSi4P4", "space_group": "P1", "property": "second-order optical susceptibility", "method": {"name": "r²SCAN perturbation theory to third order, for the electrons at low frequency with the ions held", "program": "The DFT code, with our own scripts for the figures over directions", "known_error": "In our tests on CdTe, ZnGeP₂, GaAs and ZnO, whose gaps in r²SCAN are under 1.5 eV, the largest entries were 1.2, 1.2, 1.35 and 3.2 times those measured with infrared light (ZnO's by Zu et al., arXiv:2304.14532), and a smaller entry was far rougher."}, "notes": ["The response has local fields but no excitons, and keeps r²SCAN's own gap, which is about 1.3 eV on its k-mesh, though a mesh can miss the band edges.", "d is half of χ⁽²⁾, in Voigt's notation with x along a and y in the plane of a and b. Symmetry, and Kleinman's at low frequency, gives the entries that aren't listed, and all change sign in the inverted crystal.", "A powder's d is Kurtz and Perry's root mean square over orientations, which ignores phase matching. The largest d is a size, without its sign.", "The remaining notes are on the crystal's structure and ground state.", "The gap in r²SCAN is typically 20 to 30% too narrow, by our tests."], "values": {"powder_d_pm_per_V": 26.5, "largest_d_with_pump_and_harmonic_polarised_alike_pm_per_V": 48.4, "light_polarised_for_that_d": "at θ = 64° from z and φ = 55° from x", "d_pm_per_V": {"d22": -33.6, "d11": -26.0, "d33": -16.1, "d16": -11.3, "d32": -11.2, "d14": -7.79, "d23": -6.97, "d31": -6.57, "d12": -3.15, "d13": 0.74}, "refractive_indices_for_light_polarised": {"at θ = 44° from z and φ = −12° from x": 3.749, "at θ = 89° from z and φ = −102° from x": 3.799, "at θ = 46° from z and φ = 167° from x": 3.933}, "miller_ratio_pm_per_V": 0.01}, "structure": {"cell": {"a": 4.873, "b": 5.545, "c": 6.06, "alpha": 85.34, "beta": 68.37, "gamma": 70.39}, "sites": [["Fe", "1a", 0, 0, 0], ["Si", "1a", 0.2385, 0.3382, 0.431], ["Si", "1a", 0.3458, 0.5999, 0.8853], ["Si", "1a", 0.681, 0.7771, 0.2165], ["Si", "1a", 0.8473, 0.9715, 0.6973], ["P", "1a", 0.1568, 0.0112, 0.3092], ["P", "1a", 0.3296, 0.2194, 0.7686], ["P", "1a", 0.6341, 0.3998, 0.1177], ["P", "1a", 0.7637, 0.6423, 0.5646]], "relaxed_in": "r²SCAN", "starting_structure": "a calculated one from the Materials Project"}, "ground_state": {"method": "r²SCAN", "program": "dft", "energy_above_hull_meV_per_atom": 0, "magnetic_order": "none"}, "notes_on_the_results": {"notes": ["Miller's ratio is the powder's d over the cube of the mean linear susceptibility. The run bounds its own numerical error at 0.12 pm/V in an entry of d."]}, "run_times": {"this_property": ["r²SCAN DFPT Raman tensors and χ⁽²⁾ with their ground state (9 atoms, 80 k-points, 336-point k-mesh for the density and further k-points of its own for the field's response): 3.9 min on 16 vCPUs (AMD EPYC)."]}}